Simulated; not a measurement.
{"formula": "Mg3Ta2Al18", "space_group": "Fd-3m", "property": "surface energy and work function", "of": {"face": "(1 1 1)", "terminations": ["3 Al, with 3 Al at 0.24 Å and Mg at 0.92 Å beneath it as cut", "6 Al, with 3 Al at 1.36 Å beneath it as cut"]}, "method": {"name": "r²SCAN on a slab", "program": "dft", "known_error": "In our r²SCAN tests, work functions were 0.2 eV too low on average and up to 0.7 (37 faces of 16 crystals), and five elements' mean surface energies within 21% of measurement; compounds' are untested."}, "notes": ["The surface stress is rough: in our test on one face of a metal, it went from 0.8 to 1.9 N/m with the mesh and the thickness.", "The cut breaks 32.0 Al–Al (2.76 to 3.01 Å), 12.8 Mg–Al (3.13 to 3.22 Å), 6.4 Ta–Al (2.61 to 2.88 Å) and 1.1 Mg–Mg (3.19 Å) bonds per nm², for the two new faces together.", "The slab's two sides differ, so its energy and stress are their means, and any pair of numbers is in the order of the terminations.", "The slab is bare and stoichiometric. A learned potential (PET-OMat) chose its cut and starting positions, from which r²SCAN relaxed it, with its middle held. A reconstruction may have been missed, and no other thickness was tried.", "The values leave out spin–orbit coupling."], "structure": {"origin_choice": 2, "cell": {"a": 14.723}, "sites": [["Mg", "8a", 0.125, 0.125, 0.125], ["Mg", "16c", 0, 0, 0], ["Ta", "16d", 0.5, 0.5, 0.5], ["Al", "48f", 0.4828, 0.125, 0.125], ["Al", "96g", 0.0593, 0.0593, 0.3231]], "relaxed_in": "r²SCAN", "starting_structure": "a calculated one from the Materials Project", "slab": {"atoms": 92, "thickness_A": 17.0, "surface_cell": {"a": 10.41, "b": 10.41, "gamma": 120.0}}}, "values": {"mean_surface_energy_J_per_m2": 1.19, "work_function_eV": [4.17, 4.17], "mean_tensile_surface_stress_averaged_over_directions_N_per_m": 0.7, "outer_atoms_move_out_from_slab_middle_A": [{"Al": 0.1}, {"Al": -0.29}]}, "ground_state": {"method": "r²SCAN", "program": "dft", "energy_above_hull_meV_per_atom": 0, "magnetic_order": "none"}, "notes_on_the_results": {"notes": ["Another cut of this face gives 1.15 J/m², as the mean of its two sides."]}, "run_times": {"this_property": ["The learned potential PET-OMat, first guess at the structure, which DFT may not use (46 atoms): 10 s on 4 vCPUs (AMD EPYC).", "The learned potential PET-OMat, screening and relaxations of candidate slabs, 4 runs: from 67 s (at most 112 atoms, 1 face) to 5.0 min (at most 200 atoms, 4 faces) on 16 vCPUs, summing to 9.5 min.", "r²SCAN relaxation in a fixed cell, 6 runs (92 atoms, cell with vacuum): from 53 s (16 k-points, 6 steps) to 1.8 min (12 k-points, 6 steps) on 16 vCPUs (AMD EPYC), summing to 8.0 min.", "r²SCAN single point, 9 runs: from 51 s (92 atoms, 36 k-points, cell with vacuum) to 1.8 min (46 atoms, 312 k-points) on 16 vCPUs (AMD EPYC), summing to 12 min.", "Together these used 7.9 vCPU-hours.", "These runs were for 6 cuts of its faces together."]}}